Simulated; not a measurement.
{"formula": "Ge3(PO4)F3", "space_group": "R3", "property": "refractive index and optical absorption", "method": {"name": "r²SCAN by independent particles, moved to HSE06's gap, without excitons, local fields, phonons or spin–orbit coupling", "program": "dft", "known_error": "In our tests on 54 crystals with direct gaps over 1.2 eV, it missed the refractive index measured below the gap by 3% on average, while Abbe numbers were about a quarter too high, and absorption near the edge was often only half the measured."}, "notes": ["Coordinates of k are in the reciprocal axes of the conventional cell.", "The remaining notes are on the crystal's structure and ground state.", "The gap in r²SCAN is typically 20 to 30% too narrow, by our tests."], "caution": "The crystal's structure or ground state is in some doubt; see the notes after the results.", "structure": {"cell": {"a": 11.607, "c": 4.557}, "sites": [["Ge", "9b", 0.1005, 0.5391, 0], ["P", "3a", 0, 0, 0.8659], ["O", "3a", 0, 0, 0.529], ["O", "9b", 0.0938, 0.9507, 0.9725], ["F", "9b", 0.1299, 0.3965, 0.0701]], "relaxed_in": "r²SCAN", "starting_structure": "a calculated one from the Open Quantum Materials Database"}, "values": {"refractive_index_at_long_wavelengths": 1.73, "electronic_permittivity": 3.0, "refractive_index_at_589_nm": 1.77, "birefringence_at_long_wavelengths": 0.005, "birefringence_at_589_nm": 0.002, "abbe_number": 31, "onset_of_direct_absorption_at_1_per_μm_eV": 5.72, "onset_above_band_gap_eV": 0.14, "onset_of_direct_absorption_at_10_per_μm_eV": 5.77, "direct_absorption_at_589_nm_per_μm": 0, "efficiency_of_an_ideal_solar_cell_0.5_μm_thick_by_direct_absorption_percent": 0.0}, "ground_state": {"method": "r²SCAN", "program": "dft", "energy_above_hull_meV_per_atom": 24, "magnetic_order": "none"}, "notes_on_the_results": {"notes": ["Every transition is moved up by 0.77 eV, which makes the least direct gap 5.72 eV, as in HSE06. The band gap in HSE06 is 5.58 eV, and without phonons nothing is absorbed between the two.", "The transition across r²SCAN's least direct gap, at the zone-boundary point k = (0.5, 0.5, 0), is allowed: its Kane energy 2|p|²/m is 2.74 eV, as a mean over polarisations (4.1 across c and 0.01 along c).", "Some polarisation reaches 1 per μm at 5.72 eV, and at 5.86 eV all of them do, a spread of 0.13 eV. By axis, it is first reached at 5.72 eV across c and 5.86 eV along c.", "Up to 13 eV, the mean ε₂, smoothed by 0.1 eV, has peaks of 4.5 at 6.4 eV, 4.4 at 7.7 eV, 2.9 at 9.6 eV and 2.0 at 12.7 eV.", "The onsets share the error of HSE06's gap. In our tests on crystals other than halides to which it gave 4 to 6 eV, HSE06 missed 14 measured band gaps by 0.4 eV on average, nearly always too narrow, and 28 edges of absorption by as much, either way.", "The remaining notes are on the crystal's structure and ground state.", "The crystal's relaxation moved far from the starting structure."]}, "run_times": {"this_property": ["HSE06 single point with band energies (11 atoms, 32 k-points, bands at 2 k-points): 15 s on 16 vCPUs (AMD EPYC).", "r²SCAN single point with independent-particle optics (11 atoms, 112 k-points, 83 bands, k·p interpolation between the k-points): 31 s on 4 vCPUs (AMD EPYC).", "r²SCAN single point with independent-particle optics (11 atoms, 112 k-points, 1 k-point for the optics, 23 empty bands): 18 s on 4 vCPUs (AMD EPYC).", "Together these used 7.3 vCPU-minutes."]}}